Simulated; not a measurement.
{"material": "Cu(001) on BaO-ended BaSnO₃(001) (cubic perovskite structure)", "family": "metal films on oxides and halides", "design": {"metal": "Cu(001)", "substrate": "BaSnO3(001):BaO"}, "interface": "Cu(001) on BaO-ended BaSnO₃(001) (cubic perovskite structure)", "metal_structure": "fcc", "model": "A clean film on a clean face, at 0 K. It is strained to a common cell with at least six of its atoms to a layer, and never to a smaller one or a multiple of that, even where the two lattices match, so it usually meets the face at many different sites. The work of adhesion is the work to part them, or twice the metal's surface energy if that is less. The contact angle follows from it by the Young–Dupré equation.", "method": "r²SCAN+rVV10 with PAW at 450 eV, in the DFT code. The learned potential PET-MAD searched for the face's reconstruction and the film's placing, and DFT relaxed the lowest that it found, with the ceramic's lower half held and the film's outer layers rigid. There is no dipole correction. Each material's crystal and surface energy, and an insulator's band edges, were calculated once beforehand, and aren't among this design's timed runs.", "check_against_measurements": {"summary": "The work of adhesion was compared with published wetting, mostly read at second hand (Harding 1970, Ogino 1973, Li 1992, Gladkikh 2015, and others). Nearly all is of liquid drops, whose works were divided by 0.78, the median ratio of the liquids' measured tensions to the calculated surface energies. On 46 pairs, changes were 0.73 J/m² off, against 0.84 for predicting none, but changes of substrate alone were no better than predicting none, and Fe, Co and Ni on silica came out about 1 J/m² too low. So the least change is supported only for a change of metal. A single contact angle, fitted to all pairs, does better, at 0.60. Pairs that reacted in the laboratory were left out, though some are allowed here, such as Ti on MgO. The angle was not scored, and the height and the barrier are unchecked. Three pairs that were found later, on Y₂O₃ and BaTiO₃, were missed by 0.4 to 0.6 J/m², and leave those figures nearly as they are. Only 16 of the listed crystals were compared, so the rest are unchecked, as are films of Sb, Bi and compounds.", "properties": {"work of adhesion": {"bar": "missed, with an error in a change of 0.73 J/m² where at most 0.45 was allowed, and 73% of signs right where 80% were needed", "least_change_taken_as_resolved": "0.8 J/m²"}}, "failed": {"a work of adhesion's change between two substrates": "an error in a change of 0.68 J/m², against a bar of 0.45 and 0.60 for predicting no change"}}, "warnings": ["A barrier below about 1 eV may be no barrier at all, since r²SCAN's Fermi level stops near its own conduction edge, which lies up to 0.8 eV below HSE06's."], "caution": "Some of these results are doubtful; see the notes after them.", "work_of_adhesion_J_per_m2": 0.7, "work_to_part_J_per_m2": 0.7, "work_to_part_before_sides_relax_J_per_m2": 1.43, "work_to_part_by_PET_MAD_J_per_m2": 0.5, "given_back_as_sides_relax_J_per_m2": {"film": 0.64, "ceramic": 0.08}, "contact_angle_degrees": 131, "metal_surface_energy_J_per_m2": 2.02, "ceramic_surface_energy_mean_of_both_faces_J_per_m2": 1.4, "first_layer_above_highest_ceramic_atom_angstrom": 2.48, "first_layer_to_nearest_ceramic_atom": {"Cu–Ba": {"least_angstrom": 3.07, "mean_angstrom": 3.33, "film_atoms": 13, "film_atoms_near_the_least": 8, "near_means_within_angstrom": 0.35}, "Cu–O": {"least_angstrom": 1.9, "mean_angstrom": 3.01, "film_atoms": 13, "film_atoms_near_the_least": 4, "near_means_within_angstrom": 0.35}, "Cu–Sn": {"least_angstrom": 3.98, "mean_angstrom": 4.91, "film_atoms": 13, "film_atoms_near_the_least": 4, "near_means_within_angstrom": 0.35}}, "in_the_top_angstrom_of_a_cell_of_the_bare_face": "1 O and 1 Ba", "area_angstrom2": 84.8, "film_principal_strains": [0.0144, 0.0144], "angle_as_laid_between_film_shortest_in_plane_bond_and_face_shortest_repeat_degrees": 29.7, "k_mesh": [3, 3, 1], "electron_barrier_with_HSE06_edges_eV": -0.26, "ceramic_HSE06_gap_on_its_mesh_eV": 2.64, "barrier_range_over_the_middle_atoms_eV": 0.51, "barrier_definition": "The bulk's HSE06 conduction edge, lined up on the electrostatic potential at the slab's middle atoms, less the slab's r²SCAN+rVV10 Fermi level. The range is the span of those atoms' line-ups. That span is between single sites of a thin, relaxed slab, and isn't the mean's error. In 173 test designs the innermost atoms alone moved the mean by at most about 0.25 eV.", "bulk_HSE06_and_r2SCAN_edges_seconds_on_16_CPUs": 5, "structure_relaxed_by_PET_MAD": {"cell_angstrom": [[4.118, 8.237, 0.0], [-8.237, 4.118, 0.0], [0.0, 0.0, 25.221]], "elements": ["Ba", "Ba", "Ba", "Ba", "Ba", "O", "O", "O", "O", "O", "Sn", "Sn", "Sn", "Sn", "Sn", "O", "O", "O", "O", "O", "O", "O", "O", "O", "O", "Ba", "Ba", "Ba", "Ba", "Ba", "O", "O", "O", "O", "O", "Sn", "Sn", "Sn", "Sn", "Sn", "O", "O", "O", "O", "O", "O", "O", "O", "O", "O", "Cu", "Cu", "Cu", "Cu", "Cu", "Cu", "Cu", "Cu", "Cu", "Cu", "Cu", "Cu", "Cu", "Cu", "Cu", "Cu", "Cu", "Cu", "Cu", "Cu", "Cu", "Cu", "Cu", "Cu", "Cu", "Cu", "Cu", "Cu", "Cu", "Cu", "Cu", "Cu", "Cu", "Cu", "Cu", "Cu", "Cu", "Cu", "Cu", "Cu", "Cu", "Cu", "Cu", "Cu", "Cu", "Cu", "Cu", "Cu", "Cu", "Cu", "Cu", "Cu"], "positions_angstrom": [[-4.156, 4.068, 11.5], [-4.071, 8.285, 11.55], [0.029, -0.03, 11.566], [-0.002, 4.086, 11.549], [-0.043, 8.281, 11.529], [-2.142, 2.109, 11.771], [-2.037, 6.192, 11.791], [-2.034, 10.303, 11.636], [-6.138, 6.238, 11.731], [2.057, 6.087, 11.728], [-2.059, 2.058, 9.613], [-2.057, 6.174, 9.62], [-2.061, 10.299, 9.594], [-6.165, 6.189, 9.599], [2.052, 6.173, 9.6], [-4.104, 2.059, 9.59], [-4.108, 6.178, 9.665], [-4.137, 10.3, 9.64], [-0.0, 2.053, 9.704], [0.0, 6.174, 9.668], [-2.043, 4.12, 9.663], [-2.062, 8.221, 9.627], [-6.188, 4.142, 9.63], [2.059, 4.116, 9.636], [2.067, 8.235, 9.704], [-4.118, 4.118, 7.528], [-4.118, 8.237, 7.528], [0.0, 0.0, 7.528], [0.0, 4.118, 7.528], [0.0, 8.237, 7.528], [-2.059, 2.059, 7.528], [-2.059, 6.178, 7.528], [-2.059, 10.296, 7.528], [-6.178, 6.178, 7.528], [2.059, 6.178, 7.528], [-2.059, 2.059, 5.517], [-2.059, 6.177, 5.517], [-2.059, 10.295, 5.517], [-6.177, 6.177, 5.517], [2.059, 6.177, 5.517], [0.0, 10.296, 5.5], [-4.118, 6.177, 5.5], [-4.118, 10.296, 5.5], [0.0, 2.059, 5.5], [0.0, 6.177, 5.5], [-2.059, 4.118, 5.5], [-2.059, 8.236, 5.5], [-6.177, 4.118, 5.5], [-6.177, 8.236, 5.5], [2.06, 8.236, 5.5], [-8.096, 17.07, 14.516], [-9.897, 18.442, 13.595], [-3.8, 14.084, 14.515], [-4.855, 16.377, 14.562], [-6.127, 18.509, 13.786], [-7.094, 20.766, 14.524], [-8.36, 22.923, 14.558], [-2.272, 18.504, 13.611], [-4.011, 19.848, 14.556], [-5.012, 22.186, 14.401], [-10.43, 16.105, 14.514], [-1.653, 20.798, 14.528], [-6.472, 14.701, 13.735], [-8.679, 15.513, 16.216], [-9.965, 17.884, 16.059], [-3.981, 12.35, 16.228], [-5.384, 14.571, 16.155], [-6.492, 16.805, 16.215], [-7.735, 18.967, 16.037], [-9.029, 21.109, 16.086], [-3.015, 15.875, 16.106], [-4.321, 18.059, 16.151], [-5.576, 20.249, 16.244], [-6.742, 22.498, 16.211], [-2.109, 19.108, 16.102], [-3.361, 21.564, 16.14], [-8.252, 17.253, 17.941], [-9.52, 19.471, 17.941], [-3.501, 14.085, 17.941], [-4.768, 16.303, 17.941], [-6.035, 18.52, 17.941], [-7.302, 20.738, 17.941], [-8.569, 22.956, 17.941], [-2.55, 17.57, 17.941], [-3.817, 19.788, 17.941], [-5.085, 22.005, 17.941], [-10.47, 15.986, 17.941], [-1.6, 21.055, 17.941], [-6.985, 15.036, 17.941], [-8.728, 15.511, 19.721], [-9.995, 17.728, 19.721], [-3.976, 12.343, 19.721], [-5.243, 14.56, 19.721], [-6.51, 16.778, 19.721], [-7.777, 18.996, 19.721], [-9.044, 21.213, 19.721], [-3.026, 15.828, 19.721], [-4.293, 18.045, 19.721], [-5.56, 20.263, 19.721], [-6.827, 22.48, 19.721], [-2.075, 19.312, 19.721], [-3.342, 21.53, 19.721]]}, "structure_relaxed_by_DFT": {"cell_angstrom": [[4.118, 8.237, 0.0], [-8.237, 4.118, 0.0], [0.0, 0.0, 25.221]], "elements": ["Ba", "Ba", "Ba", "Ba", "Ba", "O", "O", "O", "O", "O", "Sn", "Sn", "Sn", "Sn", "Sn", "O", "O", "O", "O", "O", "O", "O", "O", "O", "O", "Ba", "Ba", "Ba", "Ba", "Ba", "O", "O", "O", "O", "O", "Sn", "Sn", "Sn", "Sn", "Sn", "O", "O", "O", "O", "O", "O", "O", "O", "O", "O", "Cu", "Cu", "Cu", "Cu", "Cu", "Cu", "Cu", "Cu", "Cu", "Cu", "Cu", "Cu", "Cu", "Cu", "Cu", "Cu", "Cu", "Cu", "Cu", "Cu", "Cu", "Cu", "Cu", "Cu", "Cu", "Cu", "Cu", "Cu", "Cu", "Cu", "Cu", "Cu", "Cu", "Cu", "Cu", "Cu", "Cu", "Cu", "Cu", "Cu", "Cu", "Cu", "Cu", "Cu", "Cu", "Cu", "Cu", "Cu", "Cu", "Cu", "Cu", "Cu"], "positions_angstrom": [[-4.138, 4.067, 11.491], [-4.064, 8.277, 11.564], [0.039, -0.035, 11.565], [0.001, 4.105, 11.556], [-0.052, 8.29, 11.522], [-2.163, 2.116, 11.739], [-2.038, 6.195, 11.759], [-2.037, 10.304, 11.603], [-6.134, 6.254, 11.705], [2.055, 6.061, 11.697], [-2.059, 2.057, 9.617], [-2.057, 6.176, 9.624], [-2.064, 10.3, 9.583], [-6.166, 6.191, 9.6], [2.052, 6.171, 9.599], [-4.106, 2.059, 9.557], [-4.109, 6.174, 9.639], [-4.138, 10.301, 9.615], [-0.002, 2.053, 9.687], [0.001, 6.183, 9.639], [-2.039, 4.121, 9.632], [-2.069, 8.223, 9.6], [-6.189, 4.145, 9.606], [2.056, 4.116, 9.602], [2.067, 8.233, 9.686], [-4.118, 4.118, 7.528], [-4.118, 8.237, 7.528], [0.0, 0.0, 7.528], [0.0, 4.118, 7.528], [0.0, 8.237, 7.528], [-2.059, 2.059, 7.528], [-2.059, 6.178, 7.528], [-2.059, 10.296, 7.528], [-6.178, 6.178, 7.528], [2.059, 6.178, 7.528], [-2.059, 2.059, 5.517], [-2.059, 6.177, 5.517], [-2.059, 10.295, 5.517], [-6.177, 6.177, 5.517], [2.059, 6.177, 5.517], [0.0, 10.296, 5.5], [-4.118, 6.177, 5.5], [-4.118, 10.296, 5.5], [0.0, 2.059, 5.5], [0.0, 6.177, 5.5], [-2.059, 4.118, 5.5], [-2.059, 8.236, 5.5], [-6.177, 4.118, 5.5], [-6.177, 8.236, 5.5], [2.06, 8.236, 5.5], [-8.098, 17.073, 14.486], [-9.903, 18.39, 13.566], [-3.8, 14.065, 14.495], [-4.867, 16.348, 14.53], [-6.112, 18.506, 13.801], [-7.129, 20.766, 14.507], [-8.345, 22.931, 14.533], [-2.247, 18.55, 13.579], [-3.994, 19.857, 14.516], [-5.054, 22.144, 14.407], [-10.426, 16.091, 14.484], [-1.626, 20.79, 14.501], [-6.464, 14.678, 13.733], [-8.685, 15.51, 16.172], [-9.968, 17.859, 16.033], [-3.97, 12.342, 16.196], [-5.37, 14.567, 16.131], [-6.494, 16.81, 16.171], [-7.745, 18.969, 16.012], [-9.038, 21.125, 16.06], [-3.02, 15.861, 16.071], [-4.319, 18.05, 16.088], [-5.574, 20.239, 16.19], [-6.756, 22.49, 16.191], [-2.11, 19.124, 16.074], [-3.35, 21.561, 16.099], [-8.251, 17.25, 17.888], [-9.518, 19.467, 17.888], [-3.499, 14.082, 17.888], [-4.766, 16.299, 17.888], [-6.033, 18.517, 17.888], [-7.3, 20.734, 17.888], [-8.568, 22.952, 17.888], [-2.549, 17.566, 17.888], [-3.816, 19.784, 17.888], [-5.083, 22.001, 17.888], [-10.468, 15.982, 17.888], [-1.598, 21.051, 17.888], [-6.984, 15.032, 17.888], [-8.726, 15.507, 19.669], [-9.993, 17.725, 19.669], [-3.974, 12.339, 19.669], [-5.241, 14.557, 19.669], [-6.508, 16.774, 19.669], [-7.776, 18.992, 19.669], [-9.043, 21.209, 19.669], [-3.024, 15.824, 19.669], [-4.291, 18.041, 19.669], [-5.558, 20.259, 19.669], [-6.825, 22.476, 19.669], [-2.073, 19.309, 19.669], [-3.341, 21.526, 19.669]]}, "notes_on_the_results": {"known_limit": "The size of a negative barrier is unsure. Such a value says only that this method finds no barrier, with r²SCAN+rVV10's Fermi level above even HSE06's bulk conduction edge. On this face the value doesn't converge with the slab's thickness, as the ceramic's edge slopes right through the slab, perhaps because the film charges its tin-ended far face. "}, "run_times": ["search of a film's placings with PET-MAD (102 atoms): 62 s on 16 vCPUs (Intel Xeon).", "r²SCAN+rVV10 relaxation of a slab, 5 runs (50 to 102 atoms): 31 to 1,149 s each on 16 vCPUs (AMD EPYC, Intel Xeon).", "r²SCAN+rVV10 levels of a slab (102 atoms): 95 s on 16 vCPUs (AMD EPYC)."]}